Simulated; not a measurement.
{"formula": "YMg14Ti", "space_group": "Pm", "property": "electric field gradients and quadrupole couplings", "method": {"name": "r²SCAN", "program": "dft", "known_error": "In our tests on 74 crystals, none a known magnet or with a U, 83 quadrupole couplings lay typically 10% from the measured ones, but small ones can be far off, and in four salts with nearly degenerate d orbitals Fe's Mössbauer splittings were mostly 1.6 to 3 times too large."}, "notes": ["The gradients are for atoms at rest. Vzz is the tensor's principal value of largest size. A coupling is the size of eQVzz/h, for the isotope's tabulated quadrupole moment Q (Stone, IAEA, INDC(NDS)-0833, 2021). A site's number counts its element's sites in the structure's order.", "The gradients are those of the magnetic state, whose order, uneven filling of the orbitals or slight distortion can give a site a gradient or an asymmetry that the structure's symmetry forbids. Where it makes a site's atoms differ, the largest is given. An NQR line leaves out the hyperfine field of that order, which would split it.", "The remaining notes are on the crystal's structure and ground state.", "r²SCAN can give a metal moments that are too large, or that the real one lacks, and can choose the wrong order."], "caution": "Some of these results are doubtful; see the notes after them.", "values": {"sites": {"Y": {"Vzz_1e21_V_per_m2": -1.97, "asymmetry": 0.07}, "Mg1": {"Vzz_1e21_V_per_m2": -1.26, "asymmetry": 0.33, "isotope": "25Mg", "quadrupole_coupling_size_MHz": 6.05, "highest_NQR_line_MHz": 1.78}, "Mg2": {"Vzz_1e21_V_per_m2": -1.44, "asymmetry": 0.23, "isotope": "25Mg", "quadrupole_coupling_size_MHz": 6.95, "highest_NQR_line_MHz": 2.06}, "Mg3": {"Vzz_1e21_V_per_m2": -0.6, "asymmetry": 0.94, "isotope": "25Mg", "quadrupole_coupling_size_MHz": 2.89, "highest_NQR_line_MHz": 0.772}, "Mg4": {"Vzz_1e21_V_per_m2": -0.61, "asymmetry": 0.97, "isotope": "25Mg", "quadrupole_coupling_size_MHz": 2.92, "highest_NQR_line_MHz": 0.775}, "Mg5": {"Vzz_1e21_V_per_m2": 0.51, "asymmetry": 0.96, "isotope": "25Mg", "quadrupole_coupling_size_MHz": 2.45, "highest_NQR_line_MHz": 0.652}, "Mg6": {"Vzz_1e21_V_per_m2": -0.49, "asymmetry": 0.53, "isotope": "25Mg", "quadrupole_coupling_size_MHz": 2.35, "highest_NQR_line_MHz": 0.671}, "Mg7": {"Vzz_1e21_V_per_m2": -0.73, "asymmetry": 0.65, "isotope": "25Mg", "quadrupole_coupling_size_MHz": 3.51, "highest_NQR_line_MHz": 0.985}, "Mg8": {"Vzz_1e21_V_per_m2": -0.78, "asymmetry": 0.73, "isotope": "25Mg", "quadrupole_coupling_size_MHz": 3.76, "highest_NQR_line_MHz": 1.04}, "Mg9": {"Vzz_1e21_V_per_m2": -0.67, "asymmetry": 0.47, "isotope": "25Mg", "quadrupole_coupling_size_MHz": 3.22, "highest_NQR_line_MHz": 0.929}, "Mg10": {"Vzz_1e21_V_per_m2": -0.63, "asymmetry": 0.59, "isotope": "25Mg", "quadrupole_coupling_size_MHz": 3.04, "highest_NQR_line_MHz": 0.861}, "Ti": {"Vzz_1e21_V_per_m2": 1.75, "asymmetry": 0.92, "Vzz_axis": "along b", "isotope": "49Ti", "quadrupole_coupling_size_MHz": 10.5, "highest_NQR_line_MHz": 2.04}}}, "structure": {"cell": {"a": 6.041, "b": 9.954, "c": 6.233, "beta": 101.53}, "sites": [["Y", "1a", 0, 0, 0], ["Mg", "1a", 0.4662, 0, 0.7945], ["Mg", "1a", 0.503, 0, 0.3177], ["Mg", "1b", 0.4531, 0.5, 0.1376], ["Mg", "1b", 0.4654, 0.5, 0.6352], ["Mg", "1b", 0.9316, 0.5, 0.9712], ["Mg", "1b", 0.938, 0.5, 0.4712], ["Mg", "2c", 0.2257, 0.2571, 0.3298], ["Mg", "2c", 0.233, 0.265, 0.8217], ["Mg", "2c", 0.7109, 0.242, 0.1505], ["Mg", "2c", 0.7272, 0.2364, 0.6473], ["Ti", "1a", 0.0026, 0, 0.4988]], "relaxed_in": "r²SCAN", "starting_structure": "a calculated one from the Alexandria database"}, "ground_state": {"method": "r²SCAN", "program": "dft", "energy_above_hull_meV_per_atom": 53, "magnetic_order": "antiferromagnetic"}, "notes_on_the_results": {"notes": ["At Ti, a coarser mesh of k-points changes the gradient by 8%.", "At Y, Mg1, Mg2, Mg3, Mg4, Mg5, Mg6, Mg7, Mg8, Mg9 and Mg10, a coarser mesh of k-points may change the gradient by up to a quarter, or by 0.04 × 10²¹ V/m² where it is small.", "Where the asymmetry is near 1, Vzz's sign and axis say little.", "The remaining notes are on the crystal's structure and ground state.", "The crystal's relaxation began in space group Amm2 with 16 atoms in the primitive cell, and didn't keep that symmetry."]}, "run_times": {"this_property": ["r²SCAN single point with electric field gradients, 2 runs (32 atoms, spin-polarised): 6.1 min (90 k-points) and 8.4 min (147 k-points) on 16 vCPUs (Intel Xeon)."]}}